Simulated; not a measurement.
{"formula": "CoO2", "space_group": "P-3m1", "property": "one free layer's structure and bands, and the energy to peel it off the crystal", "method": {"name": "r²SCAN+U+rVV10 (U = 2.3 eV on Co), with HSE06 for the gap that is marked so", "program": "dft", "known_error": "Layers with moments or a Hubbard U are all but untested against measurement, and in our tests of r²SCAN+rVV10 on others its exfoliation energies lay within the wide scatter of measurements for three crystals and 35% under the one measurement for a fourth, the gaps of 11 monolayers were on average a fifth narrower than tunnelling spectra give on a substrate (which itself narrows them), and the ionisation energies of three dichalcogenides were within 0.15 eV of the usual values on a substrate, so that with the narrow gaps their affinities came out 0.4 to 0.6 eV too large, while wide-gap BN's ionisation energy was 1.5 eV too small. Those tests were all without HSE06."}, "notes": ["The gap is called direct or indirect in the zone of the layer's magnetic cell.", "X lies along the layer's a, and Y along its b.", "The layer's gap and levels depend on the Hubbard U, and on the program: in our tests on three such layers, two programs' gaps differed by 0.03 to 0.5 eV.", "The layer's values leave out spin–orbit coupling.", "The free layer keeps the order of spins that it has within the crystal, and no other was tried.", "The crystal's spins or orbitals distort it. The bulk structure given here averages that out, but the layer keeps it, and its strain and contacts are counted from the distorted crystal.", "The shortest contact between the crystal's layers is O–O.", "The layer was relaxed with about 14 Å of vacuum between its images, keeping its symmetry, and wasn't tested for distortions or unstable vibrations. Its cell is converged to about 0.3% by its stress, with any steps made between relaxations in fixed cells.", "The space group and the ground state are the bulk crystal's, as are the sizes of the errors in the later notes, though their warnings about the method hold for the layer too.", "The remaining notes are on the crystal's structure and ground state.", "A real form can lie above another if it is made at high pressure or temperature. DFT can also misrank two forms, as r²SCAN puts rutile above anatase, and hcp Co above bcc.", "In our tests on oxides, the gap in r²SCAN with a U missed measured ones by 0.5 eV on average, and was about as often too wide as too narrow.", "r²SCAN+U+rVV10 can choose the wrong magnetic order, or give one to a crystal that really has none."], "caution": "Some of these results are doubtful; see the notes after them.", "structure": {"free_layer": {"layer_group_in_its_standard_setting": "c2/m11", "cell": {"a": 2.779, "b": 4.886, "gamma": 90.0}, "columns": ["element", "x", "y", "height_Å", "moment_within_its_sphere_μB"], "atoms": [["Co", 0.0, 0.0, 0.0, 1.04], ["Co", 0.5, 0.5, 0.0, -1.04], ["O", 0.0, 0.6672, -0.933, -0.01], ["O", 0.5, 0.1672, -0.933, 0.01], ["O", 0.0, 0.3328, 0.933, -0.01], ["O", 0.5, 0.8328, 0.933, 0.01]], "relaxed_in": "r²SCAN+U+rVV10 (U = 2.3 eV on Co)"}, "bulk_crystal": {"cell": {"a": 2.803, "c": 4.345}, "sites": [["Co", "1a", 0, 0, 0], ["O", "2d", "1/3", "2/3", 0.2145]], "relaxed_in": "r²SCAN+U+rVV10 (U = 2.3 eV on Co)", "starting_structure": "a calculated one from the Materials Project"}}, "values": {"exfoliation_energy_meV_per_Å2": 22.3, "exfoliation_energy_meV_per_atom": 50, "exfoliation_energy_from_a_better_stacking_meV_per_Å2": 22.5, "layer_band_gap_eV": 1.55, "layer_gap_is_direct": false, "layer_least_direct_gap_eV": 1.85, "layer_valence_top_at": "a point 0.7 of the way from Γ to X", "layer_conduction_bottom_at": "S", "layer_band_gap_hse06_eV": 2.5, "layer_ionisation_energy_eV": 8.69, "layer_electron_affinity_eV": 7.14, "layer_magnetic_order": "antiferromagnetic", "layer_thickness_between_outermost_nuclei_Å": 1.87, "layer_strain_when_freed_percent": {"least": -0.2, "greatest": 0.0}, "layer_spacing_in_the_crystal_Å": 4.35, "shortest_contact_between_layers_Å": 2.96}, "ground_state": {"method": "r²SCAN+U+rVV10", "program": "dft", "energy_above_hull_meV_per_atom": 201, "magnetic_order": "antiferromagnetic", "kind_of_order_is_decided_in_this_method": false}, "notes_on_the_results": {"notes": ["By an estimate from runs of rigid layers, the crystal would gain 0.2 meV/Å² by sliding its layers to another stacking.", "Where the edges lie is less sure than the gap, since other valleys may come close.", "In HSE06, by the DFT code, at the same positions and without spin–orbit coupling, the layer's gap is 2.50 eV. The crystal's gap in HSE06 is 2.11 eV.", "The cell given is the layer's magnetic one, with 2 times the area of its chemical cell.", "Its electrons with a Hubbard U keep the orbitals that they fill in the crystal.", "The remaining notes are on the crystal's structure and ground state.", "Another structure of this formula, one from our own calculations in space group Pnnm, lies 86 meV per atom below the crystal.", "The magnetic order is undecided, since the states that were compared may fill their orbitals differently.", "In its magnetic order, a distortion strains the crystal by up to 0.9%, which is averaged out in the structure that is given."]}, "run_times": {"this_property": ["r²SCAN+U+rVV10 single point, 7 runs (6 atoms, spin-polarised): from 13 s to 18 s (both of those: 280 k-points) on 4 vCPUs (AMD EPYC), summing to 1.8 min.", "r²SCAN+U+rVV10 relaxation in a fixed cell, 4 runs (6 atoms, 40 k-points, spin-polarised, cell with vacuum): from 9 s (2 steps) to 12 s (4 steps) on 16 vCPUs (AMD EPYC), summing to 42 s.", "r²SCAN+U+rVV10 single point with band energies (6 atoms, 40 k-points, bands at 81 k-points, spin-polarised, cell with vacuum): 17 s on 16 vCPUs (AMD EPYC).", "r²SCAN+U+rVV10 single point with band energies, 2 runs (6 atoms, 40 k-points, spin-polarised, cell with vacuum): 23 s (bands at 11 k-points) and 26 s (bands at 35 k-points) on 4 vCPUs (AMD EPYC).", "HSE06 single point with band energies, 2 runs (6 atoms, bands at 8 k-points, spin-polarised): 15 s (135 k-points) and 21 s (30 k-points) on 16 vCPUs (AMD EPYC).", "Together these used 36 vCPU-minutes."]}}